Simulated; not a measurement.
{"formula": "Y6SbTe3S2", "space_group": "C2/m", "property": "Mössbauer parameters", "of": {"nucleus": "121Sb"}, "method": {"name": "r²SCAN+rVV10", "program": "dft", "known_error": "In our tests its isomer shifts missed 16 measured ones by 0.5 mm/s on average, and its quadrupole couplings missed 83 measured ones of various elements, three of them Sb's, by 10% in the median."}, "notes": ["The parameters are for atoms at rest. Velocities are for the γ ray of 37.13 keV. The coupling is eQVzz, for the ground level's tabulated quadrupole moment Q of −543 mb (Stone, IAEA, INDC(NDS)-0833, 2021).", "The isomer shift is against InSb, from the density at the nucleus by a straight line that is fitted to the measured shifts of 16 sites. In our tests that line put InSb itself at +0.47 mm/s, and not at zero. How well it ranks similar crystals hasn't been tested.", "Spin–orbit coupling is left out, which can move the gradients at and beside Sb and Te. In our tests it moved some heavy elements' by next to nothing, and Bi's in Bi₂Se₃ by over half."], "caution": "Some of these results are doubtful; see the notes after them.", "values": {"sites": {"Sb": {"isomer_shift_mm_per_s": 1.71, "quadrupole_coupling_mm_per_s": 0.28, "Vzz_1e21_V_per_m2": -0.64, "asymmetry": 0.41, "Vzz_axis": "at 45° to its shortest bond (to Y)"}}}, "structure": {"cell": {"a": 7.221, "b": 12.477, "c": 7.407, "beta": 109.02}, "sites": [["Y", "4i", 0.284, 0, 0.7888], ["Y", "8j", 0.2503, 0.3235, 0.7838], ["Sb", "2a", 0, 0, 0], ["Te", "2d", 0, 0.5, 0.5], ["Te", "4h", 0, 0.1602, 0.5], ["S", "4g", 0, 0.3319, 0]], "relaxed_in": "r²SCAN+rVV10", "starting_structure": "a calculated one from the Alexandria database"}, "ground_state": {"method": "r²SCAN+rVV10", "program": "dft", "energy_above_hull_meV_per_atom": 53, "magnetic_order": "none"}, "notes_on_the_results": {"notes": ["At Sb, a coarser mesh of k-points changes the quadrupole coupling by 0.06 mm/s.", "By Löwdin's projections, Sb's valence shell holds 1.46 s and 3.98 p electrons, of which the p orbital along the axis of Vzz holds 1.34 electrons, and the two across it 1.32 each on average. These counts move charge from anions to cations, so they compare only between sites with like neighbours, and to about 0.03 electron. In our tests an imbalance of under 0.2 electron followed the gradient poorly. In a few test crystals an s electron was worth about −19 mm/s of shift, and a p electron +1."]}, "run_times": {"this_property": ["r²SCAN+rVV10 single point with electric field gradients, 2 runs (12 atoms): 18 s (288 k-points) and 26 s (600 k-points) on 16 vCPUs (AMD EPYC).", "r²SCAN+rVV10 single point (12 atoms, 288 k-points): 19 s on 16 vCPUs (AMD EPYC).", "Together these used 17 vCPU-minutes."]}}